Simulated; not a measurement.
{"formula": "RhPt3", "space_group": "I4/mmm", "property": "magnetic moments under pressure", "method": {"name": "r²SCAN, from cells of slightly less and more volume with the shape and atoms relaxed, at 0 K", "program": "dft", "known_error": "In our tests of r²SCAN on three strongly magnetic metals, the net moment's fall with pressure was within 12% of the measured one in two of them, but three times too small in YFe₂, and in 29 crystals whose d ln m/d ln V was 1 or more, another meta-GGA found no magnetic order in half, and typically differed by a factor of two in the rest."}, "notes": ["The values leave out spin–orbit coupling.", "The remaining notes are on the crystal's structure and ground state.", "The magnetic orders were compared without spin–orbit coupling, which is strong on Rh, and can change which is lowest.", "r²SCAN can give a metal moments that are too large, or that the real one lacks, and can choose the wrong order."], "values": {"log_moment_slope_with_log_volume": 4.58, "hydrostatic_bulk_modulus_GPa": 255}, "structure": {"cell": {"a": 3.906, "c": 7.855}, "sites": [["Rh", "2a", 0, 0, 0], ["Pt", "2b", 0, 0, 0.5], ["Pt", "4d", 0, 0.5, 0.25]], "relaxed_in": "r²SCAN", "starting_structure": "a calculated one from the Materials Project"}, "ground_state": {"method": "r²SCAN", "program": "dft", "energy_above_hull_meV_per_atom": 0, "magnetic_order": "ferromagnetic"}, "notes_on_the_results": {"notes": ["With 2% less and more volume (steps of 0.02 in ln V), and the shape and atoms relaxed, in the same magnetic order, the pressure changes by +5.39 and −4.81 GPa, which is a bulk modulus of 255 GPa. Each 1% of volume changes a by 0.33% and c by 0.34%.", "The integral of the spin density's size, which is 0.55 μB per atom, changes by −9.02% when squeezed and by +9.29% when stretched, so d ln m/d ln V is 4.58. The net moment changes by −0.180 and +0.185 μB per formula unit."]}, "run_times": {"this_property": ["r²SCAN relaxation in a fixed cell, 5 runs (4 atoms, 3,456 k-points, spin-polarised, 1 step): 10 to 12 s each on 16 vCPUs (AMD EPYC), summing to 54 s."]}}